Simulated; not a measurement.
{"title": "On bare rutile TiO₂(110), one Ti atom takes 1 OCH₃", "sort": "removal by an acid", "process": "A model of a step in thermal atomic layer etching. Materials and reagents are varied systematically, so this pair needn't be a known or workable etch.", "surface": "bare rutile TiO₂(110). The reacting atom is one of the top Ti atoms, chosen for its low coordination. It starts with 5 O as neighbours.", "notation": "Each energy is that of its equation's right side less the left, so it's negative where energy is released. What isn't in square brackets is a gas.", "series": [{"series": "On oxides, a metal atom takes 1 OCH₃", "what_changes": "the surface", "here": "bare rutile TiO₂(110)"}, {"series": "On the (110) face of a rutile dioxide, a metal atom takes 1 OCH₃", "what_changes": "the compound", "here": "TiO₂"}, {"series": "On bare rutile TiO₂(110), one Ti atom takes 1 of an anionic ligand", "what_changes": "the ligand", "here": "OCH₃"}, {"series": "On bare rutile TiO₂(110), one Ti atom takes one OCH₃ after another", "what_changes": "their number", "here": 1}], "method": {"slab": "The slab was cut from the bulk crystal, with 3 trilayers, of which the lowest is held. Its back has split water, which stands in for the crystal below. For this record DFT relaxed all but the 54 held atoms of the slab's 126 (Ti₃₆H₁₂O₇₈), in a periodic cell of 10.97 by 10.97 Å at 72° (1.15 nm²) that is 30 Å high.", "dft": "Plane-wave PAW DFT in our DFT code, with a cutoff of 570 eV (around which the plane waves fade out), the Γ point alone, Gaussian smearing of 0.02 eV and a dipole correction. Each gas is one molecule in a box, at the same cutoff. Structures were converged on r²SCAN+rVV10's own forces, to 0.03 eV/Å unless a doubt says otherwise, by our optimiser, in which a learned potential only chooses the next point. Each energy is then a single point with a search for lower electronic states, magnetic ones included. The values in HSE06-D3(BJ), rev-vdW-DF2, RPBE and ωB97M-V are such single points on r²SCAN+rVV10's structures, and not those methods' own minima or saddles. RPBE has no dispersion term, so can put a state that dispersion binds, as it does a large adsorbed molecule, far too high.", "search": "Each changed surface was searched with the potential PET-MAD-S 1.6, learned from r²SCAN without spin, with D3(BJ) added, in 432 relaxations from random starts, short hot dynamics, ligands placed anew, hops of anions and hops of protons. Only forms in which every ligand is whole and bonded to the reacting atom, and no other metal atom has moved by over 1.6 Å, were counted. Those counts include a deeper search, from new starts and with more moves of anions, for the surface with 1 OCH₃ on its Ti atom and 1 H on its O atoms. Molecules' shapes and spins were searched with the learned potential OrbMol-v2. DFT relaxed the lowest one or few of each, and its own lowest is given. A lower form may exist."}, "known_errors": ["This sort missed our check against whether acetylacetone etches oxide powders continuously, a little or not at all, which tests only an order. Over 9 cases, the energy of an atom's whole removal from one flat face in r²SCAN+rVV10 put 7 of 20 like pairs (35%) in the measured order, where the mark was 75% and chance gives 50%. So these energies alone don't tell which oxides an acid etches. No other acid was tested. Split afterwards, 4 of 6 pairs of one valence were right, but only 3 of the other 14. The likely reason is that these energies lack the entropy of the gas that is used up, and so favour a metal that takes more ligands.", "A search with twice the effort and another seed led DFT to a form of one of the changed surfaces over 0.1 eV lower in 11 of 46 repeated cases (by up to 1.33 eV). Those repeats were made without any deeper search. On halides, slabs with 1.5 to 2.1 times the atoms changed 12 cases' energies by 0.076 eV on average (2.1% of their mean size), and by at most 0.22. VASP, on the same structures and where it found the same total moments, changed 26 cases' energies by 0.035 eV on average (1.3% of their mean size), and by at most 0.18. A finer k-mesh changed 24 cases' energies by 0.007 eV on average (0.2% of their mean size), and by at most 0.08.", "With two or more ligands on the atom, one search alone can miss a far lower form. ", "Molecules and crystals passed our check of the changes between like cases, against measured or tabulated enthalpies, which include the vibrations that these energies lack. r²SCAN+rVV10's mean errors, with their shares of the enthalpies' mean size, were 0.17 eV (5%) for 19 sublimations of halides, 0.10 eV (9%) for 13 gaseous dimers and adducts, 0.31 eV (33%) for 9 gas reactions that each exchange two to four F for Cl (half of it from InF₃ alone) and 0.33 eV (35%) for 4 reactions that form gaseous acetylacetonates. In the first two groups its values mostly lie above the enthalpies. On r²SCAN+rVV10's structures the four shares were 4, 8, 50 and 52% in HSE06-D3(BJ); 11, 10, 39 and 46% in rev-vdW-DF2; 43, 42, 41 and 53% in RPBE; 4, 5, 35 and 24% in ωB97M-V.", "Energies are electronic ones, extrapolated to no smearing, with no zero-point, thermal or entropy terms and no spin–orbit coupling. They hold for this slab and coverage, and the slab's size wasn't varied for this case.", "These are differences between minima. No barrier was calculated, nor any decomposition of the ligands, and each gas is the one written molecule, though some would condense or form larger ones."], "doubts": ["Some of these results are doubtful; see the notes after them."], "values": [{"quantity": "energy to take up the last ligand from its acid", "definition": "[the starting surface] + CH₃OH → [the surface with 1 OCH₃ on its Ti atom and 1 H on its O atoms]", "eV": {"r²SCAN+rVV10": -1.53, "HSE06-D3(BJ)": -1.5, "rev-vdW-DF2": -1.34, "RPBE": -0.57, "ωB97M-V": -1.57}, "agreement": "The 4 methods with dispersion agree on the sign, and span 0.23 eV, or 15% of r²SCAN+rVV10's value. RPBE, without dispersion, has the same sign as r²SCAN+rVV10."}], "states": {"about": "All of these are r²SCAN+rVV10's, unless a key names another method. An atom's number is its place in the cell, and a bonded neighbour is any atom within about 1.3 times the sum of the covalent radii. A slab's gap and edges are those of the whole thin slab at its k-points, surface states and underside included, so they aren't the material's own. The dipole is the whole cell's, and is positive where its positive end is on top. Numbers differ from state to state. Positions are those of the reacting atom, its ligands and their bonded neighbours, or of the atoms around a vacancy, with the vacuum along +z.", "each": [{"state": "the starting surface", "formula": "Ti₃₆H₁₂O₇₈", "bonded_neighbours_Å": {"Ti98": "O86 1.79, O110 1.94, O109 1.94, O119 1.94, O118 1.94"}, "bonds_that_tie_it_to_the_surface_Å": {"Ti98": [1.79, 1.94, 1.94, 1.94, 1.94]}, "bader_charges_e": {"Ti98": 2.33}, "gap_eV": {"r²SCAN+rVV10": 2.27, "HSE06-D3(BJ)": 3.43}, "band_edges_from_the_vacuum_eV": {"r²SCAN+rVV10": {"highest_filled": -7.53, "lowest_empty": -5.26}, "HSE06-D3(BJ)": {"highest_filled": -8.27, "lowest_empty": -4.84}}, "dipole_e_Å": -0.52, "positions_Å": "O86 2.40 1.74 12.84; Ti98 2.40 1.73 14.64; O109 0.49 1.84 14.97; O110 2.87 3.58 14.97; O118 1.93 -0.13 14.95; O119 4.31 1.62 14.95"}, {"state": "the surface with 1 OCH₃ on its Ti atom and 1 H on its O atoms", "formula": "Ti₃₆CH₁₆O₇₉", "other_starts_relaxed_by_dft_lie_higher_by_eV": [0.05, 0.32], "bonded_neighbours_Å": {"Ti98": "O127 1.79, O118 1.96, O109 1.97, O110 1.98, O119 1.98, O86 2.23", "H132": "O125 0.97"}, "bonds_that_tie_it_to_the_surface_Å": {"Ti98": [1.96, 1.97, 1.98, 1.98, 2.23]}, "ligands'_bonds_to_metal_atoms_Å": ["OCH₃: O127–Ti98 1.79"], "rise_from_its_starting_place_Å": 0.44, "bader_charges_e": {"Ti98": 2.35, "O127": -1.09, "sum over the ligands": -0.46}, "gap_eV": {"r²SCAN+rVV10": 2.26, "HSE06-D3(BJ)": 3.42}, "band_edges_from_the_vacuum_eV": {"r²SCAN+rVV10": {"highest_filled": -7.0, "lowest_empty": -4.74}, "HSE06-D3(BJ)": {"highest_filled": -7.76, "lowest_empty": -4.34}}, "dipole_e_Å": -0.18, "positions_Å": "O86 2.40 1.73 12.85; Ti98 2.41 1.70 15.08; O109 0.44 1.82 14.93; O110 2.90 3.61 14.94; O118 1.91 -0.19 14.90; O119 4.38 1.62 14.87; O125 4.28 -0.84 16.12; O127 2.58 1.69 16.87; C128 3.30 2.49 17.77; H129 4.38 2.39 17.58; H130 3.00 3.54 17.65; H131 3.09 2.17 18.79; H132 3.84 -0.29 16.78"}, {"state": "CH₃OH", "formula": "CH₄O", "bonded_neighbours_Å": {"H1": "O2 0.96"}, "bader_charges_e": {"H1": 0.56, "O2": -1.11}}]}, "notes_on_the_results": {"doubts": ["Binding on this face swings with the number of layers. On the bare slab, split water is bound about 0.1 eV (8%) more strongly than the mean for six and seven layers, and NH₃ within 2% of it. The slab's highest filled level lies in its lower half, about 0.3 eV inside the upper half's gap."]}, "run_times": ["r²SCAN+rVV10 relaxation in our DFT code, with the learned potential PET-MAD choosing the steps, 4 runs (126 to 132 atoms): 57 to 172 s each on 16 vCPUs (AMD EPYC, Intel Xeon).", "r²SCAN+rVV10 single point in our DFT code, with a search for lower electronic states, 4 runs (126 to 132 atoms): 87 to 262 s each on 16 vCPUs (AMD EPYC, Intel Xeon).", "search for low forms with the learned potential PET-MAD and D3(BJ), 4 runs (129 to 132 atoms): 1,671 to 6,318 s each on 16 vCPUs (AMD EPYC, Intel Xeon).", "search for low forms with the learned potential PET-MAD and D3(BJ) (126 atoms): 2,694 s on 32 vCPUs (AMD EPYC).", "rev-vdW-DF2 single point in our DFT code, with a search for lower electronic states, 2 runs (126 to 132 atoms): 41 to 49 s each on 16 vCPUs (AMD EPYC).", "RPBE single point in our DFT code, with a search for lower electronic states, 2 runs (126 to 132 atoms): 26 to 83 s each on 16 vCPUs (AMD EPYC, Intel Xeon).", "HSE06-D3(BJ) single point in our DFT code, with a search for lower electronic states (126 atoms): 19 s on one H200.", "ωB97M-V single point in our DFT code, with a search for lower electronic states (126 atoms): 35 s on one H100.", "HSE06-D3(BJ) single point in our DFT code, with a search for lower electronic states (132 atoms): 468 s on 16 vCPUs (Intel Xeon).", "ωB97M-V single point in our DFT code, with a search for lower electronic states (132 atoms): 1,739 s on 16 vCPUs (Intel Xeon).", "search for a molecule's low forms with the learned potential OrbMol-v2 (6 atoms): 9 s on 8 vCPUs (Intel Xeon).", "r²SCAN+rVV10 relaxation of a molecule in our DFT code, with the learned potential OrbMol-v2 choosing the steps (6 atoms): 14 s on 16 vCPUs (AMD EPYC).", "r²SCAN+rVV10 single point of a molecule in our DFT code, with a search for lower electronic states (6 atoms): 38 s on 8 vCPUs (AMD EPYC).", "rev-vdW-DF2 single point of a molecule in our DFT code, with a search for lower electronic states (6 atoms): 20 s on 8 vCPUs (AMD EPYC).", "RPBE single point of a molecule in our DFT code, with a search for lower electronic states (6 atoms): 15 s on 8 vCPUs (AMD EPYC).", "HSE06-D3(BJ) single point of a molecule in our DFT code, with a search for lower electronic states (6 atoms): 24 s on 8 vCPUs (AMD EPYC).", "ωB97M-V single point of a molecule in our DFT code, with a search for lower electronic states (6 atoms): 80 s on 8 vCPUs (AMD EPYC)."]}